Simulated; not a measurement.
{"material": "Au(111) on LaAlO₃(10−14) (rhombohedral perovskite structure)", "family": "metal films on oxides and halides", "design": {"metal": "Au(111)", "substrate": "LaAlO3(10-14)"}, "interface": "Au(111) on LaAlO₃(10−14) (rhombohedral perovskite structure)", "metal_structure": "fcc", "model": "A clean film on a clean face, at 0 K. It is strained to a common cell with at least six of its atoms to a layer, and never to a smaller one or a multiple of that, even where the two lattices match, so it usually meets the face at many different sites. The work of adhesion is the work to part them, or twice the metal's surface energy if that is less. The contact angle follows from it by the Young–Dupré equation.", "method": "r²SCAN+rVV10 with PAW at 450 eV, in the DFT code. The learned potential PET-MAD searched for the face's reconstruction and the film's placing, and DFT relaxed the lowest that it found, with the ceramic's lower half held and the film's outer layers rigid. There is no dipole correction. Each material's crystal and surface energy, and an insulator's band edges, were calculated once beforehand, and aren't among this design's timed runs.", "check_against_measurements": {"summary": "The work of adhesion was compared with published wetting, mostly read at second hand (Harding 1970, Ogino 1973, Li 1992, Gladkikh 2015, and others). Nearly all is of liquid drops, whose works were divided by 0.78, the median ratio of the liquids' measured tensions to the calculated surface energies. On 46 pairs, changes were 0.73 J/m² off, against 0.84 for predicting none, but changes of substrate alone were no better than predicting none, and Fe, Co and Ni on silica came out about 1 J/m² too low. So the least change is supported only for a change of metal. A single contact angle, fitted to all pairs, does better, at 0.60. Pairs that reacted in the laboratory were left out, though some are allowed here, such as Ti on MgO. The angle was not scored, and the height and the barrier are unchecked. Three pairs that were found later, on Y₂O₃ and BaTiO₃, were missed by 0.4 to 0.6 J/m², and leave those figures nearly as they are. Only 16 of the listed crystals were compared, so the rest are unchecked, as are films of Sb, Bi and compounds.", "properties": {"work of adhesion": {"bar": "missed, with an error in a change of 0.73 J/m² where at most 0.45 was allowed, and 73% of signs right where 80% were needed", "least_change_taken_as_resolved": "0.8 J/m²"}}, "failed": {"a work of adhesion's change between two substrates": "an error in a change of 0.68 J/m², against a bar of 0.45 and 0.60 for predicting no change"}}, "work_of_adhesion_J_per_m2": 0.79, "work_to_part_J_per_m2": 0.79, "work_to_part_before_sides_relax_J_per_m2": 0.84, "work_to_part_by_PET_MAD_J_per_m2": 0.35, "given_back_as_sides_relax_J_per_m2": {"film": 0.02, "ceramic": 0.03}, "contact_angle_degrees": 111, "metal_surface_energy_J_per_m2": 1.22, "ceramic_surface_energy_mean_of_both_faces_J_per_m2": 1.85, "first_layer_above_highest_ceramic_atom_angstrom": 2.23, "first_layer_to_nearest_ceramic_atom": {"Au–O": {"least_angstrom": 2.31, "mean_angstrom": 2.92, "film_atoms": 11, "film_atoms_near_the_least": 4, "near_means_within_angstrom": 0.35}, "Au–La": {"least_angstrom": 3.25, "mean_angstrom": 3.69, "film_atoms": 11, "film_atoms_near_the_least": 6, "near_means_within_angstrom": 0.35}, "Au–Al": {"least_angstrom": 3.35, "mean_angstrom": 3.8, "film_atoms": 11, "film_atoms_near_the_least": 5, "near_means_within_angstrom": 0.35}}, "in_the_top_angstrom_of_a_cell_of_the_bare_face": "4 O and 2 La", "area_angstrom2": 81.0, "film_principal_strains": [0.0387, -0.0264], "angle_as_laid_between_film_shortest_in_plane_bond_and_face_shortest_repeat_degrees": 13.3, "k_mesh": [4, 3, 1], "electron_barrier_with_HSE06_edges_eV": 2.11, "ceramic_HSE06_gap_on_its_mesh_eV": 5.29, "barrier_range_over_the_middle_atoms_eV": 0.24, "barrier_definition": "The bulk's HSE06 conduction edge, lined up on the electrostatic potential at the slab's middle atoms, less the slab's r²SCAN+rVV10 Fermi level. The range is the span of those atoms' line-ups. That span is between single sites of a thin, relaxed slab, and isn't the mean's error. In 173 test designs the innermost atoms alone moved the mean by at most about 0.25 eV.", "bulk_HSE06_and_r2SCAN_edges_seconds_on_16_CPUs": 36, "crystals": ["LaAlO₃ is indexed in R-3c, with a = 5.353 Å, c = 13.077 Å, as DFT relaxed it. It started from the Crystallography Open Database's entry 1521190, which PET-MAD relaxed first."], "structure_relaxed_by_PET_MAD": {"cell_angstrom": [[-6.174, -4.37, 0.0], [6.185, -8.739, 0.0], [0.0, 0.0, 30.601]], "elements": ["O", "O", "O", "O", "La", "La", "Al", "Al", "Al", "Al", "La", "La", "O", "O", "O", "O", "O", "O", "O", "O", "O", "O", "O", "O", "La", "La", "La", "La", "Al", "Al", "Al", "Al", "O", "O", "O", "O", "O", "O", "O", "O", "O", "O", "O", "O", "La", "La", "La", "La", "Al", "Al", "Al", "Al", "O", "O", "O", "O", "O", "O", "O", "O", "O", "O", "O", "O", "La", "La", "Al", "Al", "La", "La", "Al", "Al", "O", "O", "O", "O", "O", "O", "O", "O", "Au", "Au", "Au", "Au", "Au", "Au", "Au", "Au", "Au", "Au", "Au", "Au", "Au", "Au", "Au", "Au", "Au", "Au", "Au", "Au", "Au", "Au", "Au", "Au", "Au", "Au", "Au", "Au", "Au", "Au", "Au", "Au", "Au", "Au", "Au", "Au", "Au", "Au", "Au", "Au", "Au", "Au", "Au", "Au"], "positions_angstrom": [[-2.1, -3.542, 5.5], [0.993, -7.912, 5.5], [-4.033, -7.357, 5.5], [-0.94, -11.727, 5.5], [-3.088, -5.456, 6.442], [0.005, -9.826, 6.442], [-3.198, -8.553, 6.59], [-0.106, -12.923, 6.59], [0.142, -6.727, 6.59], [-2.95, -2.358, 6.59], [0.008, -3.283, 6.442], [3.1, -7.653, 6.442], [-4.602, -3.309, 6.476], [-1.509, -7.679, 6.476], [1.528, -5.425, 6.476], [4.621, -9.794, 6.476], [-0.852, -5.405, 7.612], [2.24, -9.774, 7.612], [0.799, -1.192, 7.612], [3.892, -5.561, 7.612], [-2.338, -3.126, 8.087], [0.755, -7.495, 8.087], [-3.719, -7.72, 8.087], [-0.627, -12.09, 8.087], [1.563, -5.452, 9.212], [4.655, -9.821, 9.212], [-1.523, -7.638, 9.212], [-4.616, -3.268, 9.212], [-1.523, -4.365, 9.183], [1.569, -8.734, 9.183], [-4.617, -6.54, 9.183], [-1.524, -10.909, 9.183], [0.078, -3.355, 9.175], [3.17, -7.725, 9.175], [-3.133, -5.365, 9.175], [-0.04, -9.735, 9.175], [0.663, -1.079, 10.459], [3.755, -5.448, 10.459], [-0.791, -5.57, 10.459], [2.301, -9.94, 10.459], [-2.165, -3.263, 10.608], [0.928, -7.633, 10.608], [-3.792, -7.511, 10.608], [-0.699, -11.88, 10.608], [-3.069, -5.443, 11.847], [0.029, -9.813, 11.844], [0.025, -3.263, 11.846], [3.118, -7.626, 11.846], [-3.059, -8.722, 11.886], [0.035, -13.09, 11.889], [0.026, -6.536, 11.888], [-3.068, -2.169, 11.89], [-4.541, -3.352, 11.89], [-1.45, -7.718, 11.89], [1.509, -5.354, 11.896], [4.6, -9.721, 11.899], [-0.882, -5.364, 12.996], [2.215, -9.733, 12.993], [0.828, -1.228, 12.988], [3.934, -5.59, 12.985], [-3.714, -7.693, 13.459], [-0.61, -12.059, 13.474], [-2.321, -3.125, 13.474], [0.776, -7.493, 13.457], [1.576, -5.421, 14.645], [4.663, -9.784, 14.633], [-1.428, -4.486, 14.473], [1.672, -8.843, 14.459], [-1.498, -7.631, 14.627], [-4.587, -3.257, 14.672], [-4.707, -6.402, 14.464], [-1.604, -10.758, 14.469], [0.071, -3.313, 14.547], [3.158, -7.652, 14.533], [-3.096, -5.392, 14.56], [0.011, -9.754, 14.559], [-5.567, -5.234, 15.572], [-2.467, -9.563, 15.553], [-0.603, -5.693, 15.574], [2.51, -10.008, 15.58], [-2.541, -8.63, 17.942], [-7.002, -10.588, 17.93], [-5.315, -8.196, 17.956], [-1.36, -11.436, 17.887], [0.258, -9.013, 17.951], [-4.199, -11.039, 17.943], [-0.278, -14.22, 17.928], [1.414, -11.807, 18.007], [-3.1, -13.76, 17.911], [2.55, -14.569, 17.941], [-1.971, -16.574, 17.89], [-4.056, -9.331, 20.35], [-2.369, -6.948, 20.309], [-6.865, -8.921, 20.346], [-2.933, -12.126, 20.324], [-1.258, -9.741, 20.345], [-5.753, -11.695, 20.337], [-1.802, -14.874, 20.303], [-0.125, -12.503, 20.356], [-4.616, -14.478, 20.369], [1.001, -15.275, 20.365], [2.696, -12.895, 20.361], [-5.591, -10.016, 22.734], [-3.909, -7.633, 22.734], [-2.226, -5.25, 22.734], [-4.466, -12.797, 22.734], [-2.783, -10.414, 22.734], [-1.1, -8.03, 22.734], [-3.34, -15.578, 22.734], [-1.658, -13.194, 22.734], [0.025, -10.811, 22.734], [-0.532, -15.975, 22.734], [1.151, -13.592, 22.734], [-2.597, -8.692, 25.101], [-7.088, -10.678, 25.101], [-5.406, -8.295, 25.101], [-1.472, -11.473, 25.101], [0.211, -9.09, 25.101], [-4.28, -11.076, 25.101], [-0.346, -14.254, 25.101], [1.337, -11.87, 25.101], [-3.154, -13.856, 25.101], [2.462, -14.651, 25.101], [-2.029, -16.637, 25.101]]}, "structure_relaxed_by_DFT": {"cell_angstrom": [[-6.174, -4.37, 0.0], [6.185, -8.739, 0.0], [0.0, 0.0, 30.601]], "elements": ["O", "O", "O", "O", "La", "La", "Al", "Al", "Al", "Al", "La", "La", "O", "O", "O", "O", "O", "O", "O", "O", "O", "O", "O", "O", "La", "La", "La", "La", "Al", "Al", "Al", "Al", "O", "O", "O", "O", "O", "O", "O", "O", "O", "O", "O", "O", "La", "La", "La", "La", "Al", "Al", "Al", "Al", "O", "O", "O", "O", "O", "O", "O", "O", "O", "O", "O", "O", "La", "La", "Al", "Al", "La", "La", "Al", "Al", "O", "O", "O", "O", "O", "O", "O", "O", "Au", "Au", "Au", "Au", "Au", "Au", "Au", "Au", "Au", "Au", "Au", "Au", "Au", "Au", "Au", "Au", "Au", "Au", "Au", "Au", "Au", "Au", "Au", "Au", "Au", "Au", "Au", "Au", "Au", "Au", "Au", "Au", "Au", "Au", "Au", "Au", "Au", "Au", "Au", "Au", "Au", "Au", "Au", "Au"], "positions_angstrom": [[-2.1, -3.542, 5.5], [0.993, -7.912, 5.5], [-4.033, -7.357, 5.5], [-0.94, -11.727, 5.5], [-3.088, -5.456, 6.442], [0.005, -9.826, 6.442], [-3.198, -8.553, 6.59], [-0.106, -12.923, 6.59], [0.142, -6.727, 6.59], [-2.95, -2.358, 6.59], [0.008, -3.283, 6.442], [3.1, -7.653, 6.442], [-4.602, -3.309, 6.476], [-1.509, -7.679, 6.476], [1.528, -5.425, 6.476], [4.621, -9.794, 6.476], [-0.852, -5.405, 7.612], [2.24, -9.774, 7.612], [0.799, -1.192, 7.612], [3.892, -5.561, 7.612], [-2.338, -3.126, 8.087], [0.755, -7.495, 8.087], [-3.719, -7.72, 8.087], [-0.627, -12.09, 8.087], [1.563, -5.452, 9.212], [4.655, -9.821, 9.212], [-1.523, -7.638, 9.212], [-4.616, -3.268, 9.212], [-1.523, -4.365, 9.183], [1.569, -8.734, 9.183], [-4.617, -6.54, 9.183], [-1.524, -10.909, 9.183], [0.078, -3.355, 9.175], [3.17, -7.725, 9.175], [-3.133, -5.365, 9.175], [-0.04, -9.735, 9.175], [0.663, -1.079, 10.459], [3.755, -5.448, 10.459], [-0.791, -5.57, 10.459], [2.301, -9.94, 10.459], [-2.165, -3.263, 10.608], [0.928, -7.633, 10.608], [-3.792, -7.511, 10.608], [-0.699, -11.88, 10.608], [-3.069, -5.438, 11.851], [0.031, -9.815, 11.85], [0.025, -3.263, 11.85], [3.119, -7.622, 11.85], [-3.059, -8.721, 11.884], [0.036, -13.088, 11.888], [0.026, -6.53, 11.885], [-3.07, -2.164, 11.888], [-4.545, -3.344, 11.89], [-1.453, -7.711, 11.891], [1.51, -5.354, 11.893], [4.601, -9.721, 11.896], [-0.88, -5.352, 12.995], [2.221, -9.72, 12.991], [0.83, -1.222, 12.986], [3.939, -5.581, 12.989], [-3.725, -7.694, 13.456], [-0.615, -12.058, 13.474], [-2.333, -3.122, 13.475], [0.77, -7.486, 13.459], [1.571, -5.42, 14.649], [4.661, -9.787, 14.618], [-1.434, -4.478, 14.476], [1.672, -8.834, 14.452], [-1.504, -7.623, 14.6], [-4.596, -3.246, 14.681], [-4.712, -6.396, 14.459], [-1.606, -10.752, 14.475], [0.061, -3.302, 14.537], [3.146, -7.633, 14.523], [-3.099, -5.394, 14.544], [0.014, -9.754, 14.545], [-5.571, -5.23, 15.56], [-2.464, -9.544, 15.549], [-0.605, -5.694, 15.558], [2.51, -9.99, 15.57], [-2.536, -8.643, 17.79], [-6.942, -10.603, 17.801], [-5.292, -8.179, 17.837], [-1.314, -11.471, 17.729], [0.266, -9.026, 17.807], [-4.165, -11.071, 17.829], [-0.247, -14.23, 17.798], [1.446, -11.83, 17.919], [-3.086, -13.767, 17.781], [2.612, -14.573, 17.797], [-1.95, -16.571, 17.716], [-4.034, -9.358, 20.172], [-2.346, -6.977, 20.127], [-6.84, -8.93, 20.162], [-2.906, -12.146, 20.151], [-1.242, -9.77, 20.152], [-5.743, -11.715, 20.169], [-1.785, -14.896, 20.121], [-0.103, -12.527, 20.192], [-4.598, -14.48, 20.195], [1.026, -15.273, 20.188], [2.731, -12.924, 20.187], [-5.584, -10.048, 22.498], [-3.901, -7.665, 22.498], [-2.218, -5.281, 22.498], [-4.458, -12.829, 22.498], [-2.775, -10.445, 22.498], [-1.092, -8.062, 22.498], [-3.332, -15.609, 22.498], [-1.65, -13.226, 22.498], [0.033, -10.842, 22.498], [-0.524, -16.006, 22.498], [1.159, -13.623, 22.498], [-2.589, -8.724, 24.865], [-7.08, -10.71, 24.865], [-5.398, -8.327, 24.865], [-1.464, -11.505, 24.865], [0.219, -9.121, 24.865], [-4.272, -11.107, 24.865], [-0.338, -14.285, 24.865], [1.344, -11.902, 24.865], [-3.147, -13.888, 24.865], [2.47, -14.682, 24.865], [-2.021, -16.669, 24.865]]}, "run_times": ["search of a film's placings with PET-MAD (124 atoms): 67 s on 16 vCPUs (AMD EPYC).", "r²SCAN+rVV10 relaxation of a slab, 5 runs (44 to 124 atoms): 63 to 421 s each on 16 vCPUs (AMD EPYC).", "r²SCAN+rVV10 levels of a slab (124 atoms): 134 s on 16 vCPUs (AMD EPYC)."]}